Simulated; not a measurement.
{"formula": "Sc2HfP3", "space_group": "C2/m", "property": "electric field gradients and quadrupole couplings", "method": {"name": "r²SCAN", "program": "dft", "known_error": "In our tests on 74 crystals, 83 quadrupole couplings of various elements lay typically 10% from the measured ones, and within 25% four times in five, though small ones can be far off."}, "notes": ["The gradients are for atoms at rest. Vzz is the tensor's principal value of largest size. A coupling is the size of eQVzz/h, for the isotope's tabulated quadrupole moment Q (Stone, IAEA, INDC(NDS)-0833, 2021). A site's number counts its element's sites in the structure's order.", "Spin–orbit coupling is left out, which can move the gradients at and beside Hf. In our tests it moved some heavy elements' by next to nothing, and Bi's in Bi₂Se₃ by over half."], "caution": "Some of these results are doubtful; see the notes after them.", "structure": {"cell": {"a": 6.461, "b": 11.191, "c": 6.472, "beta": 109.43}, "sites": [["Sc", "2a", 0, 0, 0], ["Sc", "2d", 0, 0.5, 0.5], ["Sc", "4g", 0, 0.3343, 0], ["Hf", "4h", 0, 0.1667, 0.5], ["P", "4i", 0.2472, 0, 0.7475], ["P", "8j", 0.2496, 0.1676, 0.2521]], "relaxed_in": "r²SCAN", "starting_structure": "a calculated one from the Alexandria database"}, "values": {"sites": {"Sc1": {"Vzz_1e21_V_per_m2": -0.64, "asymmetry": 0.03, "Vzz_axis": "at 18° to its shortest bond (to P)", "isotope": "45Sc", "quadrupole_coupling_size_MHz": 3.38, "highest_NQR_line_MHz": 0.724}, "Sc2": {"Vzz_1e21_V_per_m2": -0.39, "asymmetry": 0.04, "Vzz_axis": "at 53° to its shortest bond (to P)", "isotope": "45Sc", "quadrupole_coupling_size_MHz": 2.08, "highest_NQR_line_MHz": 0.445}, "Sc3": {"Vzz_1e21_V_per_m2": -0.34, "asymmetry": 0.83, "Vzz_axis": "along b", "isotope": "45Sc", "quadrupole_coupling_size_MHz": 1.83, "highest_NQR_line_MHz": 0.364}, "Hf": {"Vzz_1e21_V_per_m2": -1.13, "asymmetry": 0.02, "isotope": "177Hf", "quadrupole_coupling_size_MHz": 91.9, "highest_NQR_line_MHz": 19.7}, "P1": {"Vzz_1e21_V_per_m2": 0.08, "asymmetry": 0.22}, "P2": {"Vzz_1e21_V_per_m2": -0.08, "asymmetry": 0.91}}}, "ground_state": {"method": "r²SCAN", "program": "dft", "energy_above_hull_meV_per_atom": 0, "magnetic_order": "none"}, "notes_on_the_results": {"notes": ["At Hf, P1 and P2, a coarser mesh of k-points may change the gradient by up to a quarter, or by 0.04 × 10²¹ V/m² where it is small.", "Where the asymmetry is near 1, Vzz's sign and axis say little."]}, "run_times": {"this_property": ["r²SCAN single point with electric field gradients, 2 runs (12 atoms): 8 s (8×8×8 k-mesh) and 20 s (840 k-points) on 16 vCPUs (AMD EPYC)."]}}